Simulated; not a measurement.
{"fragment": "H", "formula": "H", "covered_by": "CH3*, 14 in the cell, or 10.2 a nm²", "face": "γ-TiAl(110)", "about": "Part of a network of reactions for the thermal atomic layer deposition of TiAl on itself. The slab was cut from the crystal at rev-vdW-DF2's lattice (a = 2.808, c = 4.064 Å), and is 8.4 Å thick, with its lowest 57% of atoms held and Al outermost. Its indices are those of the usual four-atom cell, whose a is √2 times that one. In rev-vdW-DF2 it had the lowest surface energy, by only 1 to 3%, of 8 endings of 5 low-index faces that aren't polar, each in its smallest cell, at chemical potentials midway between those of the film's equilibria with its two neighbouring solids. In rev-vdW-DF2's tests of this slab with Cl, CO and an adatom, a finer k-mesh than the energies' moved an energy of adsorption by up to 0.02 eV (1.3%), a wider cell (where the site was the same) by 0.02 eV (1.4%), and more held layers by 0.09 eV (6.0%), where the percentages are of those energies' mean size. The film is taken to be this form of the crystal, though it may grow in another, or be amorphous. The clean slab has no moment in rev-vdW-DF2, but r²SCAN+rVV10 has a magnetic state that is 5 meV an atom lower, which isn't used.", "method": "Plane-wave PAW DFT in our DFT code. rev-vdW-DF2 made the structures and vibrations, from starts that learned potentials proposed, and r²SCAN+rVV10, optB88-vdW and RPBE are single points on those structures. optB88-vdW is close kin to rev-vdW-DF2, so their agreement shows little. RPBE has no dispersion, so it binds large fragments too weakly, to the slab and to each other. A star marks what is adsorbed. Energies are electronic, with no zero-point energy unless they say so. PET-MAD ran with D3 dispersion. The slab is Al48Ti36, with its lowest 48 atoms held, in a cell of 1.37 nm² by 25 Å, with a dipole correction. Its k-mesh is 2×2 shifted for structures and 3×3 for energies, which are extrapolated from a Gaussian smearing of 0.2 eV. Each energy had a search for lower electronic states. rev-vdW-DF2's also tested for a magnet, and the other methods have spin only where it found one. In a bond or a structure the slab's atoms are marked (s) and the layer's (l), and z is from the slab's highest atom under the layer alone. Atoms count as bonded within 1.22 times the sum of their covalent radii plus 0.1 Å, and hollows of different stacking aren't told apart. Wavenumbers are with the slab held still, so by the reduced mass the stretch of a bond to one of its atoms is too low, by up to about half where that atom is much the lighter. The layer is held still too, so the stretch of a heavy atom's bond to one of its light atoms can be several times too low. The layer's copies are spectators, and whatever the equation names is added to them. Every structure has that same count, which stay whole on the slab but are arranged anew, and its energy is taken against the layer alone, as its own search arranged it, which needn't be the lowest way. What is added can squeeze the spectators into the rest of a small cell, which can cost more than on a wide face at this coverage. Only a metal atom that is added, bare or in a complex, may bond to spectators, and not if one of its ligands is their like. Any other bond to one counts as another species, and so as another step. Whether such a layer would form, or last at a process's temperature, isn't tested here.", "the_layer_alone_in_rev-vdW-DF2": {"copies_by_their_bonds": {"C to 1 Al": 10, "C to 1 Al and 2 Ti; H to 1 Ti (×2)": 4}, "it_rebuilds_the_face": "It moves atoms of the slab by up to about 1.7 Å."}, "known_errors": ["Against 9 binding energies of H, O and small molecules on Ru, Rh and Ir, derived from measurements, the mean absolute error was 0.33 eV (29% of the mean size) in rev-vdW-DF2, 0.49 (43%) in r²SCAN+rVV10, 0.33 (29%) in optB88-vdW and 0.29 (25%) in RPBE. In rev-vdW-DF2, all of them were too strong. RPBE's error is mostly that of NH₃ and two alkanes, which it binds too weakly or not at all. In rev-vdW-DF2, 7 differences between them of over 0.2 eV (0.61 on average) were 25% off, and 100% had the right sign. So rev-vdW-DF2 missed our pass mark (0.2 eV and 25%, with differences under 50% off and 85% right in sign). Trends between faces are barely tested. No measured case had a halogen, a precursor or a large ligand, or was on Mo or a compound.", "That check is of clean faces. Among spectators only two values were checked, water's binding among O on Ru and CO's barrier to burning among O on Rh (with 0.44 of a layer, against the measured 0.5), and the mean absolute error was 0.18 eV (20% of the mean size) in rev-vdW-DF2, 0.33 (37%) in r²SCAN+rVV10, 0.18 (21%) in optB88-vdW and 0.27 (30%) in RPBE. These are too few for a pass.", "A lower arrangement may exist. A fragment that is no step's reactant has seldom had such a start.", "Of 161 random states and tops on covered faces, a search twice as long from another seed found one lower by over 0.1 eV for 29 (18%), by 1.12 eV at most, and only a higher one for 25. It found one for 1 of the 2 that had none.", "In 14 random cases with no spin in the narrower cells, VASP's r²SCAN+rVV10 gave the saddles' heights over their two ends within 0.008 eV of this program's on average (1.0% of their mean size), and 0.04 eV at worst."], "search": "The learned potential PET-MAD relaxed 124 starts, and then 96 changes to the lowest. Some were set aside, as one of the slab's atoms left its site (7 starts); a spectator rose out of contact with the slab (7 starts); a spectator broke up (6 starts). Another learned potential relaxed the lowest again. DFT relaxed 3 of the proposed structures.", "reaction": "0.5 H2(g) → H*", "its_energy_eV": {"covered": {"r²SCAN+rVV10": -0.88, "optB88-vdW": -0.77, "RPBE": -0.57, "signs": "agree"}, "clean": {"rev-vdW-DF2": -0.57, "r²SCAN+rVV10": -0.64, "optB88-vdW": -0.55, "RPBE": -0.4}}, "rise_from_the_clean_face_eV": {"r²SCAN+rVV10": -0.25, "optB88-vdW": -0.23, "RPBE": -0.16, "signs": "agree"}, "in_rev-vdW-DF2": {"bonded": "H to 1 Al and 2 Ti", "bonded_on_the_clean_face": "H to 1 Al and 2 Ti", "bonds_to_the_slab_Å": {"H1–Ti(s)": [1.87, 1.88], "H1–Al(s)": [1.93]}, "bader_charge_e": -0.76, "work_function_eV": {"the_layer_alone": 4.54, "with_it": 4.52}, "wavenumbers_cm-1": "720 1204 1298", "to_the_nearest_spectators_Å": ["H1–H(l) 2.12", "H1–H(l) 2.16", "H1–C(l) 2.84"], "structure_Å": "H1 0.00 0.00 -0.95; Ti(s) -0.02 1.38 -2.22; Ti(s) 0.10 -1.37 -2.23; Al(s) -1.87 -0.04 -0.50; H(l) 0.72 -1.90 -0.34; H(l) 0.96 1.89 -0.54; C(l) 1.86 0.13 1.19"}, "notes_on_the_results": {"doubts": ["H*, with the layer, moves an atom of the slab by about 1.85 Å, so it doesn't simply lie on the face as that was cut."]}, "run_times": ["a search for a fragment's layers with the learned potential PET-MAD (172 atoms): 9,040 s on 16 vCPUs (AMD EPYC).", "anneals by molecular dynamics, and relaxations with a learned potential, and not DFT (140 atoms): 114 s on one shared H100.", "relaxations with a learned potential, and not DFT, 2 runs (140 to 141 atoms): 1 to 2 s each on one shared H100.", "rev-vdW-DF2 relaxation of a slab in our DFT code, 8 runs (140 to 141 atoms): 86 to 182 s each on 16 vCPUs (AMD EPYC, Intel Xeon).", "rev-vdW-DF2 single point on a slab in our DFT code, with a search for lower electronic states, 5 runs (140 to 141 atoms): 31 to 463 s each on 16 vCPUs (AMD EPYC).", "a search for a fragment's poses with the learned potential PET-MAD (85 atoms): 54 s on 16 vCPUs (AMD EPYC).", "a search for a fragment's poses among spectators with the learned potential PET-MAD (141 atoms): 1,155 s on 16 vCPUs (Intel Xeon).", "r²SCAN+rVV10 single point on a slab in our DFT code, with a search for lower electronic states, 3 runs (140 to 141 atoms): 259 to 639 s each on 16 vCPUs (AMD EPYC, Intel Xeon).", "optB88-vdW single point on a slab in our DFT code, with a search for lower electronic states, 3 runs (140 to 141 atoms): 49 to 151 s each on 16 vCPUs (AMD EPYC, Intel Xeon).", "RPBE single point on a slab in our DFT code, with a search for lower electronic states, 3 runs (140 to 141 atoms): 43 to 59 s each on 16 vCPUs (AMD EPYC).", "rev-vdW-DF2 force constants of an adsorbate by finite differences in our DFT code (141 atoms): 105 s on 16 vCPUs (AMD EPYC)."]}